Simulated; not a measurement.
{"formula": "Li2SiO3", "space_group": "Cmc2_1", "property": "relaxed structure and ground state", "method": {"name": "LDA", "program": "dft", "in_general": "The crystal is relaxed with density functional theory in a plane-wave PAW code, using LDA, the local density approximation, with spin. DFT starts from a learned potential's guess (PET-MAD or PET-OMat) where that lies near the starting structure, and from the starting structure too where the guess goes far. A few collinear magnetic orders are tried wherever a moment survives, and the relaxation keeps the starting symmetry unless such an order lowers it. All this is at 0 K, for perfectly ordered crystals, without zero-point energy, spin–orbit coupling, a Hubbard U or long-range dispersion forces.", "caveats": ["Its PAW files were made for PBE, and in tests two programs' LDA formation energies typically differed by 0.01 eV per atom, and by 0.02 in oxides."]}, "values": {"volume_Å3_per_atom": 9.35, "density_g_per_cm3": 2.66, "formation_energy_eV_per_atom": -2.833, "band_gap_eV": 5.45, "least_direct_gap_eV": 5.75, "magnetic_order": "none"}, "structure": {"cell": {"a": 9.227, "b": 5.281, "c": 4.603}, "sites": [["Li", "8b", 0.1739, 0.1579, 0], ["Si", "4a", 0, 0.3261, 0.4975], ["O", "4a", 0, 0.3803, 0.8563], ["O", "8b", 0.147, 0.1877, 0.4116]], "relaxed_in": "LDA", "starting_structure": "a measured one from the Crystallography Open Database", "before_relaxation": {"space_group": "Cmc2_1", "cell": {"a": 9.394, "b": 5.404, "c": 4.649}, "sites": [["Li", "8b", 0.1737, 0.1551, 0], ["Si", "4a", 0, 0.3297, 0.4936], ["O", "4a", 0, 0.3857, 0.8485], ["O", "8b", 0.1446, 0.1923, 0.4132]]}}, "measured": ["Measured at 298 K: a = 9.394 Å, b = 5.404 Å and c = 4.649 Å (Arima et al., Journal of the Ceramic Society of Japan, 2023; COD 1572506). The relaxed volume is 5.0% smaller. In the measured cell, the relaxed fractional coordinates put every atom within 0.05 Å of its measured place."], "notes_on_the_results": {"notes": ["Relaxed Li₂SiO₃: space group Cmc2_1, 12 atoms in the primitive cell, 9.35 Å³ per atom, 2.66 g/cm³", "Neighbours: Li has 4 O (2 at 1.89, 1 at 1.92 and 1 at 2.10 Å) [LiO₄ tetrahedron, uneven bonds, angles 100 to 119°; 1 more O at 2.72 Å]. Si has 4 O (2 at 1.59 and 2 at 1.68 Å) [SiO₄ tetrahedron, angles 103 to 117°]. O1 has 2 Si at 1.68 Å (123° apart) and 2 Li at 2.10 Å. O2 has 1 Si at 1.59 Å and 3 Li (2 at 1.89 and 1 at 1.92 Å). The shortest Li–Li distance is 2.84 Å, Li–Si 2.93 Å and Si–Si 2.94 Å.", "Formation energy: −2.833 eV per atom, from bcc Li (space group Im-3m), Si (space group Fd-3m) and O₂ molecules.", "Magnetism: no moments survive from a start with parallel spins.", "Band gap (LDA): 5.45 eV, indirect, from the zone-boundary point k = (0, 0, 0.5) to Γ. The least direct gap is 5.75 eV, at Γ. Here k is in the reciprocal axes of the conventional cell."]}, "run_times": {"this_calculation": ["LDA single point, 2 runs (12 atoms): 9 s (336 k-points) and 19 s (96 k-points, spin-polarised) on 4 vCPUs (AMD EPYC).", "LDA relaxation (12 atoms, 96 k-points, 7 steps): 31 s on 4 vCPUs (AMD EPYC).", "LDA single point with band energies, 3 runs (12 atoms, 96 k-points): from 4 s (bands at 15 k-points) to 13 s (bands at 115 k-points) on 4 vCPUs (AMD EPYC), summing to 21 s.", "Together these used 5.3 vCPU-minutes."]}}